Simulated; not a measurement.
{"formula": "Mg5Bi", "space_group": "Pmmn", "property": "Bader charges", "method": {"name": "r²SCAN, with Bader's analysis of the density", "program": "our DFT code", "known_error": "In our tests on over 100 crystals, our DFT code's and VASP's mean charges of an element differed by 0.01 e in the median, and by about 0.3 e at most, in perchlorates, where our DFT code's match a calculation with all the electrons."}, "notes": ["Sites are numbered by element in the order of the structure's list, and are given only where an element's atoms differ by 0.05 e or more.", "A Bader charge is not an oxidation state: in a salt it's usually smaller, and in an alloy it also counts how the atoms share the space.", "Our own script averages the atoms' charges, and gives any maximum of the density on a bond between two like atoms of a non-metal or metalloid to those atoms.", "Electrons between the atoms, as in an electride, count as an atom's unless the density has a maximum there.", "The values leave out spin–orbit coupling."], "caution": "The crystal's structure or ground state is in some doubt; see the notes after the results.", "structure": {"origin_choice": 2, "cell": {"a": 4.4, "b": 9.994, "c": 6.482}, "sites": [["Mg", "2a", 0.25, 0.25, 0.1268], ["Mg", "4e", 0.25, 0.5798, 0.1186], ["Mg", "4e", 0.25, 0.5815, 0.632], ["Bi", "2a", 0.25, 0.25, 0.6272]], "relaxed_in": "r²SCAN", "starting_structure": "a calculated one from the Alexandria database"}, "values": {"mean_charges_e": {"Mg": 0.52, "Bi": -2.59}, "charges_of_unlike_sites_e": {"Mg1": 0.87, "Mg2": 0.52, "Mg3": 0.34}, "mean_basin_volumes_Å3": {"Mg": 17.7, "Bi": 53.9}}, "ground_state": {"method": "r²SCAN", "program": "our DFT code", "energy_above_hull_meV_per_atom": 86, "magnetic_order": "none"}, "notes_on_the_results": {"notes": ["The remaining notes are on the crystal's structure and ground state.", "The crystal's relaxation began in space group P2_1/m with 12 atoms in the primitive cell, and ended within 0.03 Å of the higher symmetry of space group Pmmn.", "Another structure of this formula, one from Alexandria in space group Cmmm, lies 10 meV per atom below the crystal."]}, "run_times": {"this_property": ["Our DFT code, r²SCAN single point with Bader charges (12 atoms, 336 k-points): 26 s on 16 vCPUs (Intel Xeon)."]}}